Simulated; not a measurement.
{"formula": "MnNi2Al3", "space_group": "P4/mmm", "property": "magnetic moments under pressure", "method": {"name": "r²SCAN, from cells of slightly less and more volume with the shape and atoms relaxed, at 0 K", "program": "dft", "known_error": "In our tests of r²SCAN on three strongly magnetic metals, the net moment's fall with pressure was within 12% of the measured one in two of them, but three times too small in YFe₂, and in 29 crystals whose d ln m/d ln V was 1 or more, another meta-GGA found no magnetic order in half, and typically differed by a factor of two in the rest."}, "notes": ["The remaining notes are on the crystal's structure and ground state.", "r²SCAN can give a metal moments that are too large, or that the real one lacks, and can choose the wrong order."], "caution": "The crystal's structure or ground state is in some doubt; see the notes after the results.", "structure": {"cell": {"a": 2.83, "c": 9.317}, "sites": [["Mn", "1a", 0, 0, 0], ["Ni", "2g", 0, 0, 0.3445], ["Al", "1d", 0.5, 0.5, 0.5], ["Al", "2h", 0.5, 0.5, 0.1869]], "relaxed_in": "r²SCAN", "starting_structure": "a calculated one from the Alexandria database"}, "values": {"log_moment_slope_with_log_volume": 1.61, "hydrostatic_bulk_modulus_GPa": 130}, "ground_state": {"method": "r²SCAN", "program": "dft", "energy_above_hull_meV_per_atom": 8, "magnetic_order": "ferromagnetic", "kind_of_order_is_decided_in_this_method": false}, "notes_on_the_results": {"notes": ["With 2% less and more volume (steps of 0.02 in ln V), and the shape and atoms relaxed, in the same magnetic order, the pressure changes by +2.71 and −2.49 GPa, which is a bulk modulus of 130 GPa. Each 1% of volume changes a by 0.28% and c by 0.43%.", "The integral of the spin density's size, which is 0.60 μB per atom, changes by −3.37% when squeezed and by +3.08% when stretched, so d ln m/d ln V is 1.61. The net moment changes by −0.096 and +0.092 μB per formula unit.", "The remaining notes are on the crystal's structure and ground state.", "The magnetic order is undecided, since the lowest states are too close to rank with confidence."]}, "run_times": {"this_property": ["r²SCAN relaxation in a fixed cell, 7 runs (6 atoms, 1,152 k-points, spin-polarised): from 8 s (1 step) to 19 s (3 steps) on 16 vCPUs, summing to 90 s."]}}